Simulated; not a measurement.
{"formula": "NaSmS2", "space_group": "R-3m", "property": "electric field gradients and quadrupole couplings", "method": {"name": "r²SCAN", "program": "our DFT code", "known_error": "In our tests on 74 crystals, 83 quadrupole couplings of various elements lay typically 10% from the measured ones, and within 25% four times in five, though small ones can be far off."}, "notes": ["The gradients are for atoms at rest. Vzz is the tensor's principal value of largest size. A coupling is the size of eQVzz/h, for the isotope's tabulated quadrupole moment Q (Stone, IAEA, INDC(NDS)-0833, 2021).", "Any hyperfine field from the 4f moments of Sm is left out.", "The remaining notes are on the crystal's structure and ground state.", "Sm is calculated as trivalent, with its 4f electrons held in the core, so their moment and levels are left out. Its PAW file is pslibrary's, regenerated with an added f projector that was set by agreement with VASP.", "Sm's empty 4f level may really lie below the conduction band, and narrow the gap.", "The gap in r²SCAN is usually too narrow, unless a real 4f level lies inside it."], "caution": "The crystal's structure or ground state is in some doubt; see the notes after the results.", "values": {"sites": {"Na": {"Vzz_1e21_V_per_m2": -0.064, "asymmetry": 0.0, "Vzz_axis": "along c", "isotope": "23Na", "quadrupole_coupling_size_MHz": 0.161, "highest_NQR_line_MHz": 0.081}, "Sm": {"Vzz_1e21_V_per_m2": null}, "S": {"Vzz_1e21_V_per_m2": -0.034, "asymmetry": 0.0, "isotope": "33S", "quadrupole_coupling_size_MHz": 0.058, "highest_NQR_line_MHz": 0.029}}}, "structure": {"cell": {"a": 4.063, "c": 19.901}, "sites": [["Na", "3a", 0, 0, 0], ["Sm", "3b", 0, 0, 0.5], ["S", "6c", 0, 0, 0.2443]], "relaxed_in": "r²SCAN", "starting_structure": "a calculated one from the Materials Project"}, "ground_state": {"method": "r²SCAN", "program": "our DFT code", "energy_above_hull_meV_per_atom": 0, "magnetic_order_without_4f_moments": "none"}, "notes_on_the_results": {"notes": ["In 10²¹ V/m², Vzz comes out as +3.18 (asymmetry 0.00) at Sm. That isn't given as a value, since the 4f electrons are frozen as a round shell, which leaves out their own gradient.", "The remaining notes are on the crystal's structure and ground state.", "Learned potentials relaxed some other structures of this formula and put them higher, and DFT didn't calculate them, so one may still be lower."]}, "run_times": {"this_property": ["Our DFT code, r²SCAN single point with electric field gradients (4 atoms, 500 k-points): 5 s on 4 vCPUs (AMD EPYC)."]}}